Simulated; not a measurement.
{"formula": "Sr5Bi2O2", "space_group": "P4/mmm", "property": "lattice thermal conductivity", "of": {"temperature_K": 300}, "method": {"name": "the phonons' Boltzmann equation with three-phonon, four-phonon and isotope scattering, and wave-like tunnelling between branches, on forces from r²SCAN+rVV10", "program": "The DFT code, phono3py 4.13 and FourPhonon 1.3, with our own scripts for the force constants", "known_error": "In our test of r²SCAN near 300 K on 7 crystals with such strongly damped phonons, it was typically a factor of 1.4 from the measured value, and mostly too low."}, "notes": ["The crystal is taken as perfectly ordered, and any mixing of its elements on one kind of site, as in a solid solution, would usually lower the conductivity, and greatly if their masses differ widely.", "The conductivity is a mean over directions, for the perfect lattice as it is at 0 K, whether or not that survives to this temperature.", "The force constants were fitted to the forces in 86 randomly displaced supercells, with Born charges found by perturbation theory with r²SCAN.", "The strongest bonds set the cubic forces' share, which says little of a loosely held atom.", "The carriers' medians are weighted by the heat that each mode carries, and that of the free path needn't be the product of the other two. These medians follow whichever modes still carry the heat, so more scattering can raise them.", "Branches are counted from the lowest at each wavevector.", "The phonons' mesh has 1,183 wavevectors, and a listed mode's share of the heat is that of all its equivalent wavevectors together. The modes nearest Γ also stand for the longer waves that the mesh misses, so their shares, and those of the lowest frequencies, depend on the mesh.", "Tunnelling between branches is in the conductivity, and is left out of the shares of the heat and of the medians.", "The grains' walls are taken to scatter every phonon. The values by axis within one grain have the bulk crystal's tunnelling.", "An element's sites are numbered in the order in which the structure lists them.", "Wavevectors q are in the reciprocal axes of the conventional cell.", "The vibrations are calculated without spin–orbit coupling, which can shift them with such heavy atoms.", "The remaining notes are on the crystal's structure and ground state.", "The ground state's two gaps alone don't show whether spin–orbit coupling has inverted the bands.", "Without spin–orbit coupling, the gap in r²SCAN+rVV10 of a compound of Pb, Bi or Po can be far wider than the real one, as it is in PbTe and Bi₂Te₃.", "With spin–orbit coupling a gap in r²SCAN+rVV10 is usually too narrow, unless the bands are inverted, so it needn't be nearer the real one than the gap without."], "caution": "Some of these results are doubtful; see the notes after them.", "values": {"conductivity_W_per_m_K": 2.5, "conductivity_by_axis_W_per_m_K": {"a": 2.6, "b": 2.6, "c": 2.2}, "isotopically_pure_conductivity_W_per_m_K": 2.5, "conductivity_in_100_nm_grains_W_per_m_K": 2.0, "conductivity_by_axis_within_one_100_nm_grain_W_per_m_K": {"a": 2.2, "b": 2.2, "c": 1.6}, "frequency_below_which_heat_is_carried_in_100_nm_grains_cm-1": {"50%": 57, "90%": 150}, "percent_of_heat_by_the_lowest_three_branches_in_100_nm_grains": 47, "lattice_thermal_diffusivity_mm2_per_s": 1.8, "isochoric_heat_capacity_MJ_per_m3_K": 1.38, "heat_carriers": {"median_free_path_nm": 11, "median_speed_km_per_s": 1.9, "median_lifetime_ps": 8.0, "percent_of_heat_capacity_that_carries_half_the_heat": 3.9}, "frequency_below_which_heat_is_carried_cm-1": {"50%": 48, "90%": 139}, "percent_of_heat_by_frequency_cm-1": {"0 to 25": 19, "25 to 50": 33, "50 to 75": 13, "75 to 100": 10, "100 to 125": 11, "125 to 150": 6, "150 to 175": 2, "175 to 200": 0, "200 to 225": 0, "225 to 250": 1, "over 250": 4}, "percent_of_heat_by_branch": {"1": 14, "2": 23, "3": 19, "4": 4, "5": 3, "6": 1, "7 to 27": 36}, "modes_that_carry_the_most_heat": [{"branch": 2, "at": "q = (1/13, 0, 0)", "equivalent_wavevectors": 4, "frequency_cm-1": 14, "speed_km_per_s": 2.7, "lifetime_ps": 95, "percent_of_heat": 3.0}, {"branch": 3, "at": "q = (1/13, 0, 1/7)", "equivalent_wavevectors": 8, "frequency_cm-1": 25, "speed_km_per_s": 3.5, "lifetime_ps": 32, "percent_of_heat": 3.0}, {"branch": 3, "at": "q = (0, 0, 1/7)", "equivalent_wavevectors": 2, "frequency_cm-1": 19, "speed_km_per_s": 3.9, "lifetime_ps": 88, "percent_of_heat": 2.7}, {"branch": 2, "at": "q = (1/13, 0, 1/7)", "equivalent_wavevectors": 8, "frequency_cm-1": 17, "speed_km_per_s": 2.4, "lifetime_ps": 53, "percent_of_heat": 2.3}, {"branch": 3, "at": "q = (1/13, 1/13, 1/7)", "equivalent_wavevectors": 8, "frequency_cm-1": 33, "speed_km_per_s": 3.6, "lifetime_ps": 18, "percent_of_heat": 1.6}, {"branch": 3, "at": "q = (1/13, 1/13, 0)", "equivalent_wavevectors": 4, "frequency_cm-1": 30, "speed_km_per_s": 3.9, "lifetime_ps": 22, "percent_of_heat": 1.2}, {"branch": 2, "at": "q = (1/13, 1/13, 1/7)", "equivalent_wavevectors": 8, "frequency_cm-1": 21, "speed_km_per_s": 2.3, "lifetime_ps": 34, "percent_of_heat": 1.2}, {"branch": 1, "at": "q = (1/13, 0, 0)", "equivalent_wavevectors": 4, "frequency_cm-1": 11, "speed_km_per_s": 2.1, "lifetime_ps": 58, "percent_of_heat": 1.2}], "heat_capacity_weighted_anharmonic_linewidth_percent_of_frequency": 4.1, "cubic_forces_at_classical_thermal_displacements_percent_of_harmonic": 17, "four_phonon_percent_of_heat_carrying_phonons_scattering": 8, "tunnelling_percent_of_conductivity": 6}, "structure": {"cell": {"a": 5.063, "c": 10.015}, "sites": [["Sr", "1a", 0, 0, 0], ["Sr", "4i", 0, 0.5, 0.2794], ["Bi", "1c", 0.5, 0.5, 0], ["Bi", "1d", 0.5, 0.5, 0.5], ["O", "2g", 0, 0, 0.2404]], "relaxed_in": "r²SCAN+rVV10", "starting_structure": "a calculated one from the Alexandria database"}, "ground_state": {"method": "r²SCAN+rVV10", "program": "dft", "energy_above_hull_meV_per_atom": 61, "magnetic_order": "none"}, "notes_on_the_results": {"notes": ["The conductivity would be 9% higher without four-phonon scattering, and 1% lower in the relaxation-time approximation.", "Our own correction for the longest sound waves, which phono3py's mesh samples poorly, gives 7% of the conductivity.", "Tunnelling isn't calculated again for the mean values without four-phonon scattering, with one isotope of each element and in grains, but is held at 0.16 W/(m K).", "By the fitted force constants, the lowest optical mode at Γ is 54 cm⁻¹, moving the atoms mostly perpendicular to c, with 83% of its kinetic energy on Bi (54% on Bi1 and 30% on Bi2) and 17% on Sr; and the lowest mode of the waves that double the cell, at Z, is 34 cm⁻¹, moving the atoms mostly perpendicular to c, with 56% of its kinetic energy on Bi (56% on Bi1) and 42% on Sr (23% on Sr2 and 19% on Sr1). Under 40 cm⁻¹ the fit can be off by tens of cm⁻¹, and can hide a weak instability.", "At 300 K its phonons are strongly damped. Heat then also shifts their frequencies, which is left out, and can change the value by a third or more.", "A separate calculation of its harmonic spectrum, by frozen waves, found no imaginary mode at its own wavevectors."]}, "run_times": {"this_property": ["Drawing of randomly displaced supercells: 1 s on 4 vCPUs (Intel Xeon).", "r²SCAN+rVV10 single point, 90 runs: from 9 s (27 atoms, 12 k-points) to 23 s (45 atoms, 12 k-points) on 16 vCPUs (AMD EPYC), summing to 24 min.", "r²SCAN DFPT permittivity and Born charges with their ground state (9 atoms, 100 k-points, 405-point k-mesh for the density and further k-points of its own for the field's response): 69 s on 16 vCPUs (AMD EPYC).", "phono3py and FourPhonon, phonon Boltzmann transport with three-phonon scattering and randomly sampled four-phonon processes, after a fit of force constants to given forces (9 atoms, 1,183 three-phonon q-points): 3.2 min on 16 vCPUs (AMD EPYC).", "Together these used 7.5 vCPU-hours."]}}